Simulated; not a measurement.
{"formula": "SrCa2SnH2", "space_group": "Cmcm", "property": "electric field gradients and quadrupole couplings", "method": {"name": "r²SCAN", "program": "dft", "known_error": "In our tests on 74 crystals, 83 quadrupole couplings of various elements lay typically 10% from the measured ones, and within 25% four times in five, though small ones can be far off."}, "notes": ["The gradients are for atoms at rest. Vzz is the tensor's principal value of largest size. A coupling is the size of eQVzz/h, for the isotope's tabulated quadrupole moment Q (Stone, IAEA, INDC(NDS)-0833, 2021).", "Spin–orbit coupling is left out, which can move the gradients at and beside Sn. In our tests it moved some heavy elements' by next to nothing, and Bi's in Bi₂Se₃ by over half.", "Our tests had no ²H."], "caution": "Some of these results are doubtful; see the notes after them.", "values": {"sites": {"Sr": {"Vzz_1e21_V_per_m2": 4.77, "asymmetry": 0.29, "isotope": "87Sr", "quadrupole_coupling_size_MHz": 35.2, "highest_NQR_line_MHz": 5.82}, "Ca": {"Vzz_1e21_V_per_m2": 2.98, "asymmetry": 0.22, "Vzz_axis": "at 86° to the line to its nearest atom, an H", "isotope": "43Ca", "quadrupole_coupling_size_MHz": 2.94, "highest_NQR_line_MHz": 0.627}, "Sn": {"Vzz_1e21_V_per_m2": -8.03, "asymmetry": 0.43}, "H": {"Vzz_1e21_V_per_m2": 0.066, "asymmetry": 0.97, "isotope": "2H", "quadrupole_coupling_size_MHz": 0.0046, "highest_NQR_line_MHz": 0.0046}}}, "structure": {"cell": {"a": 8.922, "b": 11.808, "c": 5.355}, "sites": [["Sr", "4c", 0, 0.1191, 0.25], ["Ca", "8g", 0.1996, 0.394, 0.25], ["Sn", "4c", 0, 0.6871, 0.25], ["H", "8e", 0.1595, 0, 0]], "relaxed_in": "r²SCAN", "starting_structure": "a calculated one from the Open Quantum Materials Database"}, "ground_state": {"method": "r²SCAN", "program": "dft", "energy_above_hull_meV_per_atom": 18, "magnetic_order": "none"}, "notes_on_the_results": {"notes": ["Where the asymmetry is near 1, Vzz's sign and axis say little.", "The remaining notes are on the crystal's structure and ground state.", "In r²SCAN, a gap as narrow as this crystal's is often half the real one, or less."]}, "run_times": {"this_property": ["r²SCAN single point with electric field gradients (12 atoms, 175 k-points): 23 s on 4 vCPUs (Intel Xeon)."]}}